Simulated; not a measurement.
{"formula": "Mn3FeGe2", "space_group": "Ibam", "property": "magnetic moments under pressure", "method": {"name": "r²SCAN, from cells of slightly less and more volume with the shape and atoms relaxed, at 0 K", "program": "dft", "known_error": "In our tests of r²SCAN on three strongly magnetic metals, the net moment's fall with pressure was within 12% of the measured one in two of them, but three times too small in YFe₂, and in 29 crystals whose d ln m/d ln V was 1 or more, another meta-GGA found no magnetic order in half, and typically differed by a factor of two in the rest."}, "notes": ["r²SCAN can give V, Cr or Mn moments that are too large, or that the real metal lacks, and may then make it far too soft. In one test, on ten metals in which a third or more of the atoms were of those elements and had at least 1 μB, three bulk moduli were 24 to 43% below the measured ones, and the rest within 18%.", "The remaining notes are on the crystal's structure and ground state.", "r²SCAN puts the magnetic metals Cr, Fe and Co too low in energy beside many of their compounds, so one that has been made can seem unstable, most of all where that element is among its competing phases.", "r²SCAN can give a metal moments that are too large, or that the real one lacks, and can choose the wrong order.", "r²SCAN's large moments on Mn made several metals' volumes over 5% too large in our tests."], "caution": "The crystal's structure or ground state is in some doubt; see the notes after the results.", "values": {"log_moment_slope_with_log_volume": 0.77, "hydrostatic_bulk_modulus_GPa": 92.8}, "structure": {"cell": {"a": 5.229, "b": 12.783, "c": 5.231}, "sites": [["Mn", "4a", 0, 0, 0.25], ["Mn", "8j", 0.2475, 0.3296, 0], ["Fe", "4b", 0.5, 0, 0.25], ["Ge", "8j", 0.2483, 0.1327, 0]], "relaxed_in": "r²SCAN", "starting_structure": "a calculated one from the Alexandria database"}, "ground_state": {"method": "r²SCAN", "program": "dft", "energy_above_hull_meV_per_atom": 8, "magnetic_order": "antiferromagnetic"}, "notes_on_the_results": {"notes": ["With 2% less and more volume (steps of 0.02 in ln V), and the shape and atoms relaxed, in the same magnetic order, the pressure changes by +1.92 and −1.79 GPa, which is a bulk modulus of 92.8 GPa. Each 1% of volume changes a by 0.37%, b by 0.25% and c by 0.38%.", "The integral of the spin density's size, which is 2.37 μB per atom, changes by −1.58% when squeezed and by +1.50% when stretched, so d ln m/d ln V is 0.77.", "The remaining notes are on the crystal's structure and ground state.", "Against the structure on which the magnetic orders were first compared, the lowest one's relaxation strains the crystal by up to 3.3% and shifts atoms by up to 0.06 Å."]}, "run_times": {"this_property": ["r²SCAN relaxation in a fixed cell, 8 runs (24 atoms, 252 k-points, spin-polarised): from 53 s (2 steps) to 75 s (4 steps) on 16 vCPUs (AMD EPYC), summing to 8.1 min."]}}